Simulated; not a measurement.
{"formula": "BiSbAs", "space_group": "C2/m", "property": "one free layer's structure and bands, and the energy to peel it off the crystal", "method": {"name": "r²SCAN+rVV10, with HSE06 for the gap that is marked so", "program": "dft", "known_error": "In our tests its exfoliation energies lay within the wide scatter of measurements for three crystals and 35% under the one measurement for a fourth, the gaps of 11 monolayers were on average a fifth narrower than tunnelling spectra give on a substrate (which itself narrows them), and the ionisation energies of three dichalcogenides were within 0.15 eV of the usual values on a substrate, so that with the narrow gaps their affinities came out 0.4 to 0.6 eV too large, while wide-gap BN's ionisation energy was 1.5 eV too small. Those tests were all without HSE06."}, "notes": ["Energies are for each Å² that the layer has in the crystal.", "The layer's other figures leave out spin–orbit coupling.", "The layer was relaxed with about 14 Å of vacuum between its images, keeping its symmetry, and wasn't tested for distortions or unstable vibrations. Its cell is converged to about 0.3% by its stress, with any steps made between relaxations in fixed cells.", "The space group and the ground state are the bulk crystal's, as are the sizes of the errors in the later notes, though their warnings about the method hold for the layer too."], "caution": "Some of these results are doubtful; see the notes after them.", "structure": {"free_layer": {"layer_group_in_its_standard_setting": "c2/m11", "cell": {"a": 3.98, "b": 10.507, "gamma": 100.92}, "columns": ["element", "x", "y", "height_Å"], "atoms": [["Bi", 0.058, 0.116, -0.909], ["Bi", 0.942, 0.884, 0.909], ["Sb", 0.7219, 0.4439, -0.83], ["Sb", 0.2781, 0.5562, 0.83], ["As", 0.3863, 0.7726, -0.615], ["As", 0.6137, 0.2273, 0.615]], "relaxed_in": "r²SCAN+rVV10"}, "bulk_crystal": {"cell": {"a": 18.969, "b": 4.214, "c": 4.475, "beta": 96.88}, "sites": [["Bi", "4i", 0.0813, 0, 0.0649], ["Sb", "4i", 0.2594, 0, 0.285], ["As", "4i", 0.402, 0, 0.3415]], "relaxed_in": "r²SCAN+rVV10", "starting_structure": "a calculated one from the Alexandria database"}}, "values": {"exfoliation_energy_meV_per_Å2": 24.3, "exfoliation_energy_meV_per_atom": 187, "exfoliation_energy_without_relaxing_the_layer_meV_per_Å2": 33.7, "layer_band_gap_eV": 1.08, "layer_gap_is_direct": true, "layer_valence_top_at": "Γ", "layer_conduction_bottom_at": "Γ", "layer_band_gap_hse06_eV": 1.32, "layer_band_gap_with_spin_orbit_eV": 0.68, "layer_ionisation_energy_eV": 4.82, "layer_electron_affinity_eV": 3.74, "layer_magnetic_order": "none", "layer_thickness_between_outermost_nuclei_Å": 1.82, "layer_strain_when_freed_percent": {"least": -5.9, "greatest": -5.6}, "layer_spacing_in_the_crystal_Å": 3.84, "shortest_contact_between_layers_Å": 3.29}, "ground_state": {"method": "r²SCAN+rVV10", "program": "dft", "energy_above_hull_meV_per_atom": 37, "magnetic_order": "none"}, "notes_on_the_results": {"notes": ["Where the edges lie is less sure than the gap, since other valleys may come close.", "In HSE06, by the DFT code, at the same positions and without spin–orbit coupling, the layer's gap is 1.32 eV, direct or nearly so. The crystal's gap in HSE06 is zero.", "In the DFT code's r²SCAN+rVV10, the layer's gap is 0.68 eV with spin–orbit coupling and 1.08 eV without. The gaps alone don't show whether it has inverted the bands.", "The shortest contact between the crystal's layers is Sb–Sb, which may be partly a chemical bond, unlike those in the van der Waals crystals of our tests.", "The remaining notes are on the crystal's structure and ground state.", "Spin–orbit coupling takes the ground state's density of states at the Fermi level from 0.11 to 0.08 per eV per atom."]}, "run_times": {"this_property": ["r²SCAN+rVV10 single point, 14 runs (6 atoms, 1,105 k-points): 12 to 35 s each on 16 vCPUs, summing to 4.1 min.", "r²SCAN+rVV10 single point, 3 runs (6 atoms, cell with vacuum): from 13 s (18 k-points) to 40 s (65 k-points) on 4 vCPUs (Intel Xeon), summing to 69 s.", "r²SCAN+rVV10 relaxation in a fixed cell, 6 runs (6 atoms, 65 k-points, cell with vacuum): from 9 s (5 steps) to 18 s (6 steps) on 16 vCPUs, summing to 70 s.", "r²SCAN+rVV10 single point with band energies, 2 runs (6 atoms, 18 k-points, bands at 86 k-points, cell with vacuum): 7 to 12 s each on 16 vCPUs (AMD EPYC).", "r²SCAN+rVV10 single point with band energies, 2 runs (6 atoms, 18 k-points, bands at 31 k-points, cell with vacuum): 32 to 36 s each on 4 vCPUs (Intel Xeon).", "HSE06 single point with band energies (6 atoms, 20 k-points, bands at 2 k-points): 26 s on 32 vCPUs (Intel Xeon).", "HSE06 single point with band energies (6 atoms, 100 k-points, bands at 11 k-points): 14 s on 16 vCPUs (AMD EPYC).", "r²SCAN+rVV10+SOC single point with band energies, 2 runs (6 atoms, 10 k-points, cell with vacuum): 6 s (with a search for the band edges over many further k-points) and 9 s (bands at 10 k-points) on 16 vCPUs (AMD EPYC).", "Together these used 2.0 vCPU-hours."]}}